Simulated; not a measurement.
{"formula": "La2Au3ZnGe4", "space_group": "P-4m2", "property": "optical response and colour of a metal", "method": {"name": "r²SCAN", "program": "dft", "known_error": "In our tests on 21 metals, its reflectance near 633 nm missed the measured one by 4 percentage points in the median, but by 19 to 28 in copper, TiN and AuAl₂, and in an earlier test by 38 in VN."}, "notes": ["The spectrum is that of independent particles, without local fields or spin–orbit coupling. The free electrons' damping isn't calculated, but taken as 0.1 eV. The transitions between bands are smeared by 0.1 eV, and their lifetimes, which would smooth peaks and dips, are left out.", "A reflectance is a flat surface's at normal incidence, and the colour is that of its mirror reflection in daylight. They and ε are means over polarisations. The film is free-standing and has that mean ε, and the sunlight is AM1.5G. The sphere is far smaller than the wavelength, and a value for a range is a mean over photon energy.", "r²SCAN puts the filled d bands of Au too high, so any transitions from them begin too low, in a true metal by some tenths of an eV. r²SCAN misplaces the f levels of La, so the transitions from or to them are unreliable.", "The lowest plasmon is taken as the first energy at which ε₁ rises through zero with an ε₂ under 2, or under 5 if that zero is sharp. The strongest peak of energy loss can lie far higher. Over 8 eV ε₁ often grazes zero, so the plasmon can be many eV wide, and another zero could have counted. Its energy hasn't been tested against measurement."], "structure": {"cell": {"a": 4.441, "c": 10.532}, "sites": [["La", "2g", 0, 0.5, 0.2465], ["Au", "1a", 0, 0, 0], ["Au", "2g", 0, 0.5, 0.6298], ["Zn", "1b", 0.5, 0.5, 0], ["Ge", "1c", 0.5, 0.5, 0.5], ["Ge", "1d", 0, 0, 0.5], ["Ge", "2g", 0, 0.5, 0.8688]], "relaxed_in": "r²SCAN", "starting_structure": "a calculated one from the Alexandria database"}, "values": {"unscreened_plasma_energy_of_free_electrons_eV": 3.94, "least_unscreened_plasma_energy_over_polarisations_eV": 2.96, "polarisation_of_plasmon_and_onset": "across c", "lowest_plasmon_eV": 13.07, "interband_onset_eV": null, "reflectance_percent": {"450 nm": 55, "550 nm": 56, "633 nm": 53, "650 nm": 53}, "permittivity_at_633_nm": {"ε1": 3.6, "ε2": 23}, "interband_ε2": {"0.5 eV": 78, "0.75 eV": 44, "1 eV": 25, "1.25 eV": 21, "1.5 eV": 20, "2 eV": 23, "3 eV": 15, "5 eV": 6.6}, "colour_CIELAB": {"L*": 79, "a*": -1, "b*": 0, "C*": 1}, "sunlight_absorbed_by_an_opaque_piece_percent": 42, "daylight_through_a_10_nm_film_percent": 20, "width_of_hyperbolic_range_eV": 0.0, "absorption_of_a_small_sphere_in_water_um2_per_um3": {"400 to 700 nm": 14, "700 to 1350 nm": 6.0}, "mean_interband_ε2_from_800_to_2500_nm": 34}, "ground_state": {"method": "r²SCAN", "program": "dft", "energy_above_hull_meV_per_atom": 9, "magnetic_order": "none"}, "notes_on_the_results": {"notes": ["The free electrons' plasma energy is 3.94 eV (4.3 across c and 3.0 along c). The plasmon is given for light polarised across c, where the crystal conducts best. That polarisation's ε₁ first rises through zero at 1.57 eV, but with an ε₂ of 18 that is too damped to count as a plasmon. The lowest zero that is sharp, or has little loss, is the plasmon at 13.07 eV.", "For light polarised across c, the ε₂ of the transitions between bands is already over 1 at 0.3 eV, the lowest energy that is looked at, so no onset is given. A clear window, in which it stays under 1 just above the plasmon, is looked for only where the plasmon lies under 5 eV.", "The absorption of a small sphere of it in water has no strong, clear peak between 0.5 and 5 eV, but rises to 78 μm² per μm³ by 5 eV. The sphere's plasmon needs ε₁ near −3.5 and a small ε₂.", "From 0.93 eV to 1.56 eV, ε₁ is negative for one polarisation and positive for another, and that is the widest of several such stretches. But to count as hyperbolic it has to be larger in size than ε₂ in both, and no such range is 0.05 eV wide. Within that stretch it comes nearest at 1.32 eV, where ε is −7.0 + 20i across c and 8.3 + 23i along c."]}, "run_times": {"this_property": ["r²SCAN single point with independent-particle optics (10 atoms, 294 k-points, 147-point k-mesh for the optics, 158 bands, k·p interpolation between the k-points): 1.8 min on 4 vCPUs (AMD EPYC)."]}}